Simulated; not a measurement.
{"formula": "Na5LiFe2(CO3)2(PO4)2", "space_group": "Pm", "property": "refractive index and optical absorption", "method": {"name": "r²SCAN+U by independent particles, moved to HSE06's gap, without excitons, local fields, phonons or spin–orbit coupling", "program": "dft", "known_error": "We have no test on magnets, and in our tests on 54 other crystals with direct gaps over 1.2 eV, it missed the refractive index measured below the gap by 3% on average."}, "notes": ["In a magnet one shift for all transitions is crude, and those within an ion's own shell, which colour many such crystals, are missing.", "The onsets share the error of HSE06's gap. In our tests on 44 magnetic insulators of 3d metals, HSE06 missed the measured gap, mostly an edge of absorption, by 0.7 eV on average, and was usually too wide.", "The remaining notes are on the crystal's structure and ground state.", "In our tests on oxides, the gap in r²SCAN with a U missed measured ones by 0.5 eV on average, and was about as often too wide as too narrow.", "r²SCAN+U can choose the wrong magnetic order, or give one to a crystal that really has none."], "caution": "Some of these results are doubtful; see the notes after them.", "structure": {"cell": {"a": 5.025, "b": 6.747, "c": 8.83, "beta": 91.16}, "sites": [["Na", "1a", 0, 0, 0], ["Na", "2c", 0.0197, 0.2522, 0.6585], ["Na", "2c", 0.5145, 0.2499, 0.1745], ["Li", "1b", 0.5324, 0.5, 0.8064], ["Fe", "1a", 0.5381, 0, 0.5606], ["Fe", "1b", 0.9928, 0.5, 0.2776], ["C", "1a", 0.4983, 0, 0.8546], ["C", "1b", 0.0432, 0.5, 0.9649], ["P", "1a", 0.059, 0, 0.3288], ["P", "1b", 0.4758, 0.5, 0.5092], ["O", "1a", 0.2878, 0, 0.7689], ["O", "1a", 0.3678, 0, 0.3516], ["O", "1a", 0.4812, 0, -0.001], ["O", "1a", 0.7264, 0, 0.7905], ["O", "1a", 0.9355, 0, 0.4859], ["O", "1b", 0.1429, 0.5, 0.8324], ["O", "1b", 0.1692, 0.5, 0.4858], ["O", "1b", 0.2039, 0.5, 0.082], ["O", "1b", 0.6026, 0.5, 0.3518], ["O", "1b", 0.7901, 0.5, 0.9841], ["O", "2c", 0.5575, 0.319, 0.6062], ["O", "2c", 0.9778, 0.1833, 0.2342]], "relaxed_in": "r²SCAN+U (U = 2.5 eV on Fe)", "starting_structure": "a calculated one from the Materials Project"}, "values": {"refractive_index_at_long_wavelengths": 1.6, "electronic_permittivity": 2.57, "refractive_index_at_589_nm": 1.62, "refractive_index_at_589_nm_by_polarisation": {"along b": 1.57, "along a": 1.63, "along c": 1.65}, "birefringence_at_long_wavelengths": 0.078, "birefringence_at_589_nm": 0.083, "abbe_number": 55, "onset_of_direct_absorption_at_1_per_μm_eV": 5.27, "onset_above_band_gap_eV": 1.27, "onset_of_direct_absorption_at_10_per_μm_eV": 6.47, "direct_absorption_at_589_nm_per_μm": 0, "efficiency_of_an_ideal_solar_cell_0.5_μm_thick_by_direct_absorption_percent": 0.0}, "ground_state": {"method": "r²SCAN+U", "program": "dft", "energy_above_hull_meV_per_atom": 11, "magnetic_order": "antiferromagnetic"}, "notes_on_the_results": {"notes": ["Every transition is moved up by 0.67 eV, which makes the least direct gap 4.01 eV, as in HSE06. That is also its band gap, to within 0.02 eV.", "The transition across r²SCAN+U's least direct gap is forbidden or nearly so: its Kane energy 2|p|²/m is under 0.01 eV. No transition at that point up to 3.0 eV higher has a mean Kane energy of 1 eV.", "Direct absorption that is under 1 per μm, but can still matter in a thick piece, begins at the least direct gap of 4.01 eV.", "Some polarisation reaches 1 per μm at 4.31 eV, but from 4.65 to 5.25 eV none does, and only at 5.74 eV do they all. The first polarisation lies at 43° from a and the last at 43° from c, 88° apart. In between, the strongest absorption falls back to 0.08 per μm, at 5.04 eV.", "Up to 11 eV, the mean ε₂, smoothed by 0.1 eV, has a peak of 2.9 at 8.7 eV.", "A weaker band lies below the main absorption, and the onset at 1 per μm may be either's."]}, "run_times": {"this_property": ["HSE06 single point with band energies (52 atoms, 12 k-points, bands at 4 k-points, spin-polarised): 2.3 min on 32 vCPUs (Intel Xeon).", "r²SCAN+U single point with independent-particle optics (52 atoms, 72 k-points, 36-point k-mesh for the optics, 339 bands, k·p interpolation between the k-points, spin-polarised): 7.2 min on 16 vCPUs (Intel Xeon).", "r²SCAN+U single point with independent-particle optics (52 atoms, 72 k-points, 1 k-point for the optics, 96 empty bands, spin-polarised): 2.5 min on 16 vCPUs (AMD EPYC).", "Together these used 3.8 vCPU-hours."]}}